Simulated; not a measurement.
{"formula": "Pr2Co2Al", "space_group": "Immm", "property": "magnetic ordering temperature, exchange couplings and magnons", "method": {"name": "r²SCAN linear response, with a classical Monte Carlo", "program": "Our DFT code and UppASD 6.0.2"}, "notes": ["These values belong to the calculated collinear order, which may well not be the real one, and another order would have others.", "The spins are turned slightly, with all the electrons free to relax, and the energy is mapped on E = −Σ J e·e over pairs of unit vectors, so a positive J favours parallel spins.", "The Curie–Weiss temperature is much rougher than an ordering temperature, and can have the wrong sign where couplings compete.", "A coupling's neighbours are the number of such pairs that an atom of its first site has, on average.", "The remaining notes are on the crystal's structure and ground state.", "Pr is calculated as trivalent, with its 4f electrons held in the core, so their moment and levels are left out. Its PAW file is pslibrary's, regenerated with an added f projector that was set by agreement with VASP.", "r²SCAN puts the magnetic metals Cr, Fe and Co too low in energy beside many of their compounds, so one that has been made can seem unstable, most of all where that element is among its competing phases.", "r²SCAN can give a metal moments that are too large, or that the real one lacks, and can choose the wrong order."], "caution": "Some of these results are doubtful; see the notes after them.", "values": {"curie_temperature_without_4f_moments_K": 314, "mean_field_temperature_without_4f_moments_K": 736, "curie_weiss_temperature_without_4f_moments_K": 736, "model_keeps_the_order": true, "magnon_bandwidth_meV": 627, "mean_spins_with_what_they_induce_μB": {"Co": 1.18}, "chief_couplings": [{"pair": "Co–Co", "distance_Å": 2.42, "neighbours": 1, "J_meV": 128.0}, {"pair": "Co–Co", "distance_Å": 2.74, "neighbours": 1, "J_meV": 28.6}, {"pair": "Co–Co", "distance_Å": 4.3, "neighbours": 2, "J_meV": -4.2}, {"pair": "Co–Co", "distance_Å": 4.94, "neighbours": 2, "J_meV": 1.5}, {"pair": "Co–Co", "distance_Å": 5.1, "neighbours": 2, "J_meV": 10.8}, {"pair": "Co–Co", "distance_Å": 5.8, "neighbours": 8, "J_meV": 0.44}]}, "structure": {"cell": {"a": 4.304, "b": 5.159, "c": 9.452}, "sites": [["Pr", "4i", 0, 0, 0.3082], ["Co", "4g", 0, 0.2659, 0], ["Al", "2b", 0, 0.5, 0.5]], "relaxed_in": "r²SCAN", "starting_structure": "a measured one from the Crystallography Open Database"}, "ground_state": {"method": "r²SCAN", "program": "our DFT code", "energy_above_hull_meV_per_atom": 99, "magnetic_order_without_4f_moments": "ferromagnetic"}, "notes_on_the_results": {"notes": ["In this calculation it is a metal. The moment on Pr (0.18 μB) counts as induced, and not as a spin. Induced moments are by Hirshfeld's partitioning. The 4f spins of Pr are left out, since those electrons are held in the core. So these results are for the other spins alone. In the real crystal the 4f spins couple to those, which can change the order, its temperature and its magnons, most where the other spins' own couplings are weak.", "All of one atom's couplings add up to: Co +190 meV. The model fades them out between 12 and 24 Å, and each sum is of the faded ones, though the chief couplings are given whole.", "In the model this order is stable against every small turn, so no spiral, canting or other order lies lower.", "Moments this small change their size as they turn, which the model leaves out, so the temperatures may be wrong by a factor of two or more.", "The magnons are from linear spin-wave theory without anisotropy, and the stiffness D of ħω = Dq² is 321 meV Å², the geometric mean of three principal values that run from 91 to 750. That is an exchange stiffness A of 2.9 pJ/m. But the long waves depend too much on distant couplings for that to be given as a value. The higher magnons would be broadened by the electrons' spin flips. The model holds these small moments at a fixed size, so its magnons may be far off.", "The response is on a k-mesh of 864 points, with a smearing of 0.1 eV.", "A metal's distant couplings converge slowly. In our test on 142 metals of up to 16 atoms, by the force theorem, a k-mesh 1.5 times as fine, with the couplings faded out by 36 Å, changed the mean-field temperature by a median 1%. It changed those stiffnesses and magnon speeds that we would give as values by a median 3%, and one in ten by over 14%, and it reversed the order's stability against small turns in 9 of the metals.", "The remaining notes are on the crystal's structure and ground state.", "Its cell's c ends 8% longer than in the measured structure from which it began, which is beyond the usual error."]}, "run_times": {"this_property": ["Our DFT code, r²SCAN single point (5 atoms, 147 k-points, spin-polarised, light settings): 8 s on 4 vCPUs (AMD EPYC).", "Our DFT code, r²SCAN single point with exchange couplings (5 atoms, 864 k-points, spin-polarised): 7.6 min on 4 vCPUs (Intel Xeon).", "UppASD, classical Heisenberg Monte Carlo temperature scan with the model's ground state and spin waves (2 spins and 1,092 couplings per cell, supercells of some thousands of spins): 6.3 min on 4 vCPUs (AMD EPYC).", "Together these used 56 vCPU-minutes."]}}